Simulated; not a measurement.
{"formula": "Fe7Zn", "space_group": "I4/mmm", "property": "relaxed structure and formation energy", "method": {"name": "r²SCAN", "program": "dft", "known_error": "On magnetic metals in our tests, it missed measured formation enthalpies by 0.08 eV per atom and volumes by 2% on average."}, "notes": ["A learned potential took the relaxation's first steps, and DFT finished it. No distortion of lower symmetry was looked for, except any that an order of spins or orbitals brings, so the crystal may be unstable against one.", "The hull is built from a list of measured and predicted phases of these elements, in the same method. Most of those were relaxed by a learned potential and then loosely by DFT, which in a few left the potential's cell as it was.", "In our tests the cohesive energies of 22 transition metals missed by 0.4 eV per atom on average, and a compound carries its elements' errors in proportion.", "The states at the Fermi level are averaged over about 0.1 eV.", "A label such as Fe1 counts that element's sites, in the structure's order.", "The formation energy is relative to ferromagnetic bcc Fe and hcp Zn.", "Our list of phases has no other structure of this formula, so none was compared.", "r²SCAN puts the magnetic metals Cr, Fe and Co too low in energy beside many of their compounds, so one that has been made can seem unstable, most of all where that element is among its competing phases. In our tests, the formation energies of CoSb, Co₂P, Zr₂Co, HfCo₂, FeGe, FeSi and Cr₃Si lay about 0.1 to 0.2 eV per atom above measured ones, but those of Pt's alloys with Cr or Fe (CrPt₃, FePt, FePt₃ and Fe₃Pt) lay about as far below.", "r²SCAN can give a metal moments that are too large, or that the real one lacks, and can choose the wrong order."], "values": {"formation_energy_eV_per_atom": 0.013, "energy_above_hull_meV_per_atom": 18, "cohesive_energy_eV_per_atom": 4.25, "band_gap_eV": 0.0, "states_at_fermi_level_per_eV_per_atom": 0.64, "unenhanced_sommerfeld_coefficient_mJ_per_K2_per_mol_of_atoms": 1.5, "density_g_per_cm3": 7.97, "volume_Å3_per_atom": 11.89, "magnetic_order": "ferromagnetic", "kind_of_order_is_decided_in_this_method": true, "net_moment_μB_per_formula_unit": 18.17, "dimensions_of_bonding": 3, "is_polar": false, "nearest_neighbours_Å": {"Fe–Fe": 2.47, "Fe–Zn": 2.5}, "neighbours": {"Fe1": "10 Fe (8 at 2.50 and 2 at 2.88 Å) and 4 Zn at 2.87 Å", "Fe2": "13 Fe (8 at 2.47 to 2.48 and 5 at 2.87 to 2.88 Å) and 1 Zn at 2.90 Å", "Fe3": "12 Fe (6 at 2.47 to 2.50 and 6 at 2.84 to 2.93 Å) and 2 Zn at 2.50 Å", "Zn": "14 Fe (8 at 2.50, 4 at 2.87 and 2 at 2.90 Å)"}, "lowest_mixture_of_other_formulas": [{"formula": "Fe", "share_of_atoms": 0.819}, {"formula": "Fe4Zn9", "space_group": "I-43m", "share_of_atoms": 0.181, "formation_energy_eV_per_atom": -0.031, "structure_is_from": "the Materials Project"}], "energy_above_that_mixture_meV_per_atom": 18}, "structure": {"cell": {"a": 4.057, "c": 11.557}, "sites": [["Fe", "2a", 0, 0, 0], ["Fe", "4e", 0, 0, 0.2491], ["Fe", "8g", 0, 0.5, 0.1269], ["Zn", "2b", 0, 0, 0.5]], "relaxed_in": "r²SCAN", "before_relaxation": {"source": "a calculated one from the Alexandria database", "space_group": "I4/mmm", "cell": {"a": 4.055, "c": 11.486}, "sites": [["Fe", "2a", 0, 0, 0], ["Fe", "4e", 0, 0, 0.2503], ["Fe", "8g", 0, 0.5, 0.1283], ["Zn", "2b", 0, 0, 0.5]]}}, "notes_on_the_results": {"notes": ["The relaxed crystal is itself among the listed phases, one from Alexandria."]}, "run_times": {"relaxation_and_ground_state": ["The learned potential PET-OMat, first guess at the structure, which DFT may not use (8 atoms): 10 s on 4 vCPUs (Intel Xeon).", "r²SCAN single point, 16 runs: from 8 s (8 atoms, 512 k-points, light settings) to 3.9 min (8 atoms, 512 k-points, spin-polarised, light settings) on 4 vCPUs, summing to 15 min.", "r²SCAN single point, 10 runs (spin-polarised): from 17 s (16 atoms, 256 k-points, light settings) to 51 s (16 atoms, 432 k-points) on 16 vCPUs, summing to 5.0 min.", "r²SCAN relaxation, 4 runs (spin-polarised): from 58 s (8 atoms, 400 k-points, 8 steps) to 10 min (32 atoms, 120 k-points, 10 steps) on 16 vCPUs, summing to 20 min.", "r²SCAN single point with band energies (8 atoms, 864 k-points, bands at 187 k-points, spin-polarised): 18 s on 16 vCPUs (AMD EPYC).", "Together these used 7.7 vCPU-hours."]}}